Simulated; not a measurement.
{"material": "amorphous Si₇₈B₂₂ oxide", "family": "silicate glasses and oxynitrides", "design": {"base": "Si", "second": "B", "second_percent": 22, "third": null, "third_percent": 0, "fourth": null, "fourth_percent": 0, "nitrogen": 0}, "nominal_atomic_percent": {"B": 7.61, "O": 65.4, "Si": 26.99}, "method": "One cell of this glass, which learned potentials quenched from the melt and DFT then relaxed. One cell's values scatter about the glass's. Springs kept the hot anions from pairing. So fast a quench leaves more disorder than a real glass has, and the composition may really crystallise or unmix. VASP then calculated the cells in r²SCAN+rVV10 at one k-point, without spin. A cell counts as relaxed if no force is over 0.15 eV/Å. A learned potential proposes how the ions follow a strain or a field, and directions in which it slides are pinned. That can leave one cell's modulus a fifth too high. The moduli are Voigt's averages, an upper bound. Neighbours are counted within 1.32 times the cation's usual distance to its three nearest anions, and their means are over the cations. The mean bond length averages each kind of bond's median. The formation energy is from the elements' crystals and molecules, whose runs had their own cutoff and k-meshes, with no correction. The electrons' responses are plain r²SCAN's. The spectrum is of independent electrons on a finer mesh, with the empty bands raised by HSE06's shift. Tauc's line is fitted where α is 30,000 to 200,000 per cm, and no gap is given where it ends well below the cells' lowest transitions. The index is at 633 nm, from ε∞ in a finite field, with that spectrum's dispersion.", "check_against_measurements": {"summary": "Against measurements on dense films and bulk glasses of oxides and oxynitrides, this method's mean error, and its root-mean-square error in a change, were: density 1% low and 5% (45 cases); Young's modulus 18% low and 21% (29 cases); index 1% high and 3% (34 cases); dielectric constant κ 3% low and 37% (76 cases); Tauc gap 13% low and 23% (31 cases, and 1 with no value). Over amorphous materials of all sorts, they were 1% high and 2% for 50 bond lengths, and 1% high and 13% for 53 coordination numbers. No formation energy or thermal conductivity was compared.", "properties": {"density": {"bar": "met", "least_change_taken_as_resolved": "12%"}, "Young's modulus": {"bar": "missed, with an error in a change of 21% (23% among films), against a bar of 11% and 64% for predicting no change", "least_change_taken_as_resolved": "26%"}, "refractive index": {"bar": "missed, with an error in a change of 4.1% among films, against a bar of 3.5% and 19% for predicting no change", "least_change_taken_as_resolved": "7%"}, "dielectric constant κ": {"bar": "missed, with an error in a change of 37% (45% among films), against a bar of 15% and 90% for predicting no change", "least_change_taken_as_resolved": "57%"}, "Tauc gap": {"bar": "missed, with an error in a change of 23%, against a bar of 9% and 39% for predicting no change", "least_change_taken_as_resolved": "26%"}, "mean bond length": {"bar": "missed, with an error in a change of 2.7% among films, against a bar of 2% and 22% for predicting no change", "least_change_taken_as_resolved": "4%"}, "mean coordination number": {"bar": "missed, with an error in a change of 13% (15% among films), against a bar of 10% and 69% for predicting no change", "least_change_taken_as_resolved": "17%"}}}, "atoms_in_the_cell": {"B": 8, "O": 68, "Si": 28}, "density_g_per_cm3": 2.067, "youngs_modulus_gpa": 55.929, "mean_coordination": 3.778, "mean_bond_length_angstrom": 1.575, "formation_energy_ev_per_atom": -2.891, "static_dielectric_constant": 3.492, "refractive_index": 1.443, "tauc_gap_ev": 8.633, "bulk_modulus_gpa": 38.381, "shear_modulus_gpa": 22.245, "electronic_dielectric_constant": 2.063, "hse06_gap_between_levels_at_gamma_ev": 7.549, "failures": [], "structure_from_the_learned_potential": {"cubic_cell_side_angstrom": 11.638, "positions_angstrom": {"B": [[6.581, 9.472, 0.925], [10.225, 5.582, 7.111], [5.076, 11.161, 5.732], [7.225, 0.12, 1.83], [10.225, 3.857, 3.319], [2.093, 2.78, 3.497], [0.612, 10.059, 9.067], [4.344, 1.943, 7.992]], "O": [[7.058, 4.682, 8.779], [3.488, 1.188, 8.768], [8.936, 6.942, 3.788], [1.507, 9.334, 5.266], [5.318, 9.231, 1.392], [2.214, 2.962, 4.825], [11.535, 7.397, 4.303], [6.052, 4.094, 6.48], [8.79, 4.491, 10.659], [8.066, 0.682, 2.769], [10.935, 3.671, 2.166], [7.959, 2.509, 7.588], [3.991, 8.342, 5.038], [2.115, 6.728, 10.49], [3.058, 10.218, 3.37], [1.009, 1.603, 9.655], [0.943, 8.748, 9.227], [8.13, 6.888, 9.957], [8.378, 9.465, 9.427], [4.831, 5.846, 4.826], [9.811, 9.65, 7.232], [1.379, 6.479, 7.997], [7.258, 1.781, 4.963], [8.131, 1.956, 10.11], [4.473, 2.774, 1.403], [3.453, 8.015, 8.612], [6.636, 3.343, 0.111], [1.516, 1.57, 7.068], [8.983, 0.191, 8.421], [6.772, 3.003, 2.709], [5.86, 11.093, 4.575], [10.344, 2.47, 8.779], [3.784, 10.769, 5.868], [4.448, 5.833, 9.657], [11.347, 1.227, 1.262], [8.481, 11.274, 5.628], [5.992, 8.128, 9.232], [7.106, 8.708, 11.567], [2.082, 2.227, 0.569], [10.524, 9.783, 4.746], [5.478, 2.491, 8.522], [7.354, 10.445, 1.503], [5.898, 0.106, 6.707], [4.03, 7.244, 2.692], [10.966, 10.433, 9.4], [0.638, 9.425, 2.786], [7.255, 6.271, 5.719], [5.2, 6.517, 7.292], [9.239, 2.988, 3.715], [1.631, 1.568, 3.055], [9.016, 2.546, 0.822], [0.736, 4.194, 9.212], [1.787, 11.28, 1.259], [1.551, 10.941, 8.594], [11.194, 3.19, 11.207], [11.341, 4.819, 6.896], [4.364, 7.055, 0.189], [6.3, 0.904, 1.178], [9.536, 5.48, 8.279], [9.879, 6.458, 6.135], [2.246, 4.153, 7.083], [6.331, 7.753, 3.806], [8.104, 8.773, 5.437], [3.986, 2.263, 6.695], [2.712, 8.883, 1.14], [3.138, 4.66, 0.133], [10.59, 4.91, 4.089], [2.457, 3.783, 2.629]], "Si": [[6.624, 3.42, 7.835], [10.622, 2.639, 0.957], [4.789, 7.295, 4.096], [3.066, 9.664, 4.897], [7.395, 8.322, 10.032], [3.493, 6.008, 10.964], [6.03, 2.504, 1.356], [11.629, 2.854, 9.7], [7.882, 2.142, 3.511], [5.818, 5.637, 6.103], [9.25, 9.854, 5.738], [9.52, 10.325, 8.671], [8.138, 3.121, 11.216], [2.029, 9.954, 2.136], [1.972, 7.529, 9.078], [10.278, 6.41, 4.552], [3.03, 3.415, 1.143], [0.224, 8.988, 4.296], [7.662, 7.434, 4.671], [4.82, 7.131, 8.712], [8.889, 1.764, 8.697], [8.374, 5.413, 9.39], [1.035, 4.919, 7.804], [2.464, 2.712, 6.374], [1.31, 1.148, 1.51], [4.131, 8.132, 1.343], [1.896, 0.883, 8.512], [7.02, 0.276, 5.471]]}}, "structure_relaxed_by_dft": {"cubic_cell_side_angstrom": 11.635, "positions_angstrom": {"B": [[6.586, 9.478, 0.921], [10.231, 5.571, 7.105], [5.075, 11.161, 5.757], [7.216, 0.14, 1.832], [10.227, 3.851, 3.32], [2.073, 2.788, 3.497], [0.599, 10.056, 9.062], [4.352, 1.925, 7.987]], "O": [[7.061, 4.675, 8.771], [3.492, 1.165, 8.757], [8.949, 6.942, 3.783], [1.515, 9.335, 5.274], [5.324, 9.219, 1.384], [2.217, 2.958, 4.824], [11.554, 7.397, 4.297], [6.049, 4.082, 6.474], [8.79, 4.492, 10.655], [8.049, 0.7, 2.783], [10.939, 3.627, 2.175], [7.965, 2.506, 7.576], [4.004, 8.345, 5.05], [2.111, 6.732, 10.477], [3.074, 10.215, 3.38], [1.022, 1.6, 9.665], [0.938, 8.747, 9.214], [8.121, 6.884, 9.947], [8.364, 9.454, 9.407], [4.833, 5.841, 4.823], [9.825, 9.661, 7.233], [1.361, 6.476, 7.987], [7.247, 1.787, 4.976], [8.111, 1.97, 10.101], [4.457, 2.795, 1.418], [3.445, 8.004, 8.585], [6.627, 3.367, 0.12], [1.516, 1.585, 7.073], [8.961, 0.185, 8.432], [6.755, 3.022, 2.721], [5.861, 11.082, 4.594], [10.344, 2.453, 8.784], [3.781, 10.769, 5.892], [4.437, 5.828, 9.641], [11.33, 1.198, 1.234], [8.48, 11.266, 5.627], [5.978, 8.127, 9.242], [7.121, 8.713, 11.563], [2.071, 2.227, 0.572], [10.527, 9.775, 4.744], [5.482, 2.484, 8.521], [7.342, 10.465, 1.496], [5.907, 0.123, 6.727], [4.038, 7.25, 2.696], [10.952, 10.427, 9.415], [0.653, 9.434, 2.793], [7.271, 6.242, 5.703], [5.233, 6.521, 7.286], [9.217, 3.015, 3.723], [1.587, 1.58, 3.054], [9.004, 2.544, 0.818], [0.735, 4.187, 9.199], [1.808, 11.283, 1.268], [1.527, 10.941, 8.574], [11.19, 3.186, 11.204], [11.343, 4.796, 6.884], [4.359, 7.041, 0.188], [6.29, 0.928, 1.184], [9.537, 5.472, 8.27], [9.904, 6.461, 6.129], [2.268, 4.157, 7.083], [6.339, 7.751, 3.816], [8.12, 8.754, 5.454], [3.993, 2.245, 6.686], [2.719, 8.881, 1.141], [3.116, 4.659, 0.122], [10.606, 4.916, 4.07], [2.427, 3.795, 2.625]], "Si": [[6.626, 3.411, 7.829], [10.612, 2.62, 0.949], [4.794, 7.295, 4.101], [3.076, 9.663, 4.912], [7.388, 8.317, 10.03], [3.483, 6.004, 10.953], [6.014, 2.527, 1.363], [11.632, 2.847, 9.7], [7.867, 2.161, 3.525], [5.826, 5.626, 6.095], [9.256, 9.851, 5.741], [9.513, 10.322, 8.675], [8.124, 3.13, 11.214], [2.047, 9.955, 2.141], [1.961, 7.527, 9.061], [10.297, 6.41, 4.543], [3.012, 3.424, 1.145], [0.237, 8.989, 4.299], [7.675, 7.425, 4.672], [4.817, 7.128, 8.7], [8.883, 1.76, 8.696], [8.377, 5.411, 9.382], [1.04, 4.911, 7.791], [2.475, 2.714, 6.368], [1.296, 1.144, 1.508], [4.137, 8.125, 1.34], [1.895, 0.879, 8.509], [7.02, 0.278, 5.479]]}}, "run_times": ["melt and quench on the learned potential PET-MAD-S 1.6 (with VASP's single points, to correct its pressure), 6 runs (101 to 104 atoms): 4,327 to 7,493 s each on 4 vCPUs (AMD EPYC, Intel Xeon).", "r²SCAN+rVV10 relaxation in VASP, 6 runs (101 to 104 atoms): 330 to 610 s each on 16 vCPUs (AMD EPYC, Intel Xeon).", "r²SCAN response to a field in VASP, 4 runs (101 to 104 atoms): 1,139 to 2,018 s each on 16 vCPUs (AMD EPYC).", "r²SCAN response to a field in VASP (again, by damped steps, as the Born charges had missed their sum rule), 2 runs (101 to 104 atoms): 1,521 to 1,716 s each on 16 vCPUs (AMD EPYC, Intel Xeon).", "r²SCAN+rVV10 force constants in VASP, 4 runs (101 to 104 atoms): 496 to 1,192 s each on 16 vCPUs (AMD EPYC).", "r²SCAN+rVV10 elastic constants in VASP, 6 runs (101 to 104 atoms): 534 to 1,659 s each on 16 vCPUs (AMD EPYC, Intel Xeon).", "HSE06 levels in VASP, 4 runs (101 to 104 atoms): 151 to 190 s each on 16 vCPUs (AMD EPYC, Intel Xeon).", "r²SCAN optical spectrum in VASP, 4 runs (101 to 104 atoms): 597 to 761 s each on 16 vCPUs (AMD EPYC)."]}